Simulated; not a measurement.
{"formula": "RbLiThCl6", "space_group": "P-31c", "property": "Bader charges", "method": {"name": "r²SCAN+rVV10, with Bader's analysis of the density", "program": "our DFT code", "known_error": "In our tests on over 100 crystals, our DFT code's and VASP's mean charges of an element differed by 0.01 e in the median, and by about 0.3 e at most, in perchlorates, where our DFT code's match a calculation with all the electrons."}, "notes": ["A Bader charge is not an oxidation state: in a salt it's usually smaller, and in an alloy it also counts how the atoms share the space.", "Our own script averages the atoms' charges, and gives any maximum of the density on a bond between two like atoms of a non-metal or metalloid to those atoms.", "The values leave out spin–orbit coupling.", "The remaining notes are on the crystal's structure and ground state.", "The gap of a halide in r²SCAN+rVV10 is typically 25 to 35% too narrow, by our tests.", "With spin–orbit coupling a gap in r²SCAN+rVV10 is usually too narrow, so it needn't be nearer the real one than the gap without."], "values": {"mean_charges_e": {"Rb": 0.89, "Li": 0.92, "Th": 2.63, "Cl": -0.74}, "mean_basin_volumes_Å3": {"Rb": 28.9, "Li": 3.7, "Th": 20.2, "Cl": 35.8}}, "structure": {"cell": {"a": 6.815, "c": 14.181}, "sites": [["Rb", "2b", 0, 0, 0], ["Li", "2c", "1/3", "2/3", 0.25], ["Th", "2d", "2/3", "1/3", 0.25], ["Cl", "12i", 0.012, 0.3758, 0.1431]], "relaxed_in": "r²SCAN+rVV10", "starting_structure": "a calculated one from the Alexandria database"}, "ground_state": {"method": "r²SCAN+rVV10", "program": "our DFT code", "energy_above_hull_meV_per_atom": 57, "magnetic_order": "none"}, "notes_on_the_results": {"notes": ["The basins leave out 6% of the cell, where the density is under 0.001 electrons per bohr³."]}, "run_times": {"this_property": ["Our DFT code, r²SCAN+rVV10 single point with Bader charges (18 atoms, 75 k-points): 11 s on 16 vCPUs (AMD EPYC)."]}}